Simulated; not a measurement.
{"formula": "Ag3AuSeS", "space_group": "I2_13", "property": "refractive index and optical absorption", "method": {"name": "r²SCAN by independent particles, moved to HSE06's gap, without excitons, local fields, phonons or spin–orbit coupling", "program": "dft", "known_error": "In our tests on 54 crystals with direct gaps over 1.2 eV, it missed the refractive index measured below the gap by 3% on average, while Abbe numbers were about a quarter too high, and absorption near the edge was often only half the measured."}, "notes": ["The onsets share the error of HSE06's gap. In our tests on 80 compounds of Cu or Ag, HSE06 missed the measured gap by 0.35 eV on average, and was usually too narrow.", "The remaining notes are on the crystal's structure and ground state.", "r²SCAN puts Cu's and Ag's filled d levels too high, so such a compound's gap is typically 0.6 to 1.1 eV too narrow, and can close."], "caution": "Some of these results are doubtful; see the notes after them.", "structure": {"cell": {"a": 9.905}, "sites": [["Ag", "12b", 0.3694, 0, 0.25], ["Ag", "12b", 0.8633, 0, 0.25], ["Au", "8a", 0.1245, 0.1245, 0.1245], ["Se", "8a", 0.4808, 0.4808, 0.4808], ["S", "8a", 0.2622, 0.2622, 0.2622]], "relaxed_in": "r²SCAN", "starting_structure": "a calculated one from the Materials Project"}, "values": {"refractive_index_at_long_wavelengths": 3.23, "electronic_permittivity": 10.4, "refractive_index_at_589_nm": 3.4, "abbe_number": null, "onset_of_direct_absorption_at_1_per_μm_eV": 1.18, "onset_above_band_gap_eV": 0.18, "onset_of_direct_absorption_at_10_per_μm_eV": 1.75, "direct_absorption_at_589_nm_per_μm": 19, "efficiency_of_an_ideal_solar_cell_0.5_μm_thick_by_direct_absorption_percent": 27.4}, "ground_state": {"method": "r²SCAN", "program": "dft", "energy_above_hull_meV_per_atom": 5, "magnetic_order": "none"}, "notes_on_the_results": {"notes": ["Every transition is moved up by 0.52 eV, which makes the least direct gap 1.01 eV, as in HSE06. That is also its band gap.", "The transition across r²SCAN's least direct gap, at Γ, is forbidden or nearly so: its Kane energy 2|p|²/m is under 0.01 eV. The first transition at that point whose mean Kane energy is 1 eV or more lies 0.32 eV higher.", "Up to 8 eV, the mean ε₂, smoothed by 0.1 eV, has peaks of 6.0 at 2.1 eV and 12 at 3.6 eV.", "Light of 589 nm lies above the direct gap, so the index there is the real part of a complex one, which we haven't tested and which can change fast with the wavelength. The index doesn't rise from 656 nm to 486, where it is 3.64 and 3.28, so it has no Abbe number.", "Sunlight (AM1.5G) offers 47.9 mA/cm² above the band gap of 1.01 eV, of which a film 500 nm thick on a mirror, with no reflection at its front, absorbs 41.8. With only the radiative loss of a perfect absorber with that gap, a film's efficiency would be 27.4%. That is as uncertain as the absorption near the edge.", "The shift exceeds the gap that it corrects, so the strength of the absorption near the edge is uncertain. If p, d or f levels of Au form a band edge, spin–orbit coupling mixes them, which can brighten a weak or forbidden transition, though not one that parity forbids."]}, "run_times": {"this_property": ["HSE06 single point with band energies (24 atoms, 32 k-points, bands at 1 k-point): 39 s on 32 vCPUs (AMD EPYC).", "r²SCAN single point with independent-particle optics (24 atoms, 4×4×4 k-mesh, 289 bands, k·p interpolation between the k-points): 2.2 min on 4 vCPUs (AMD EPYC).", "r²SCAN single point with independent-particle optics (24 atoms, 4×4×4 k-mesh, 1 k-point for the optics, 30 empty bands): 57 s on 4 vCPUs (AMD EPYC).", "Together these used 34 vCPU-minutes."]}}